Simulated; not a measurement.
{"formula": "Ca3SiO5", "space_group": "R3m", "property": "Seebeck coefficient against doping and temperature", "of": {"carriers": "holes"}, "method": {"name": "Boltzmann equation at a constant relaxation time, on r²SCAN's bands with spin–orbit coupling", "program": "The DFT code and BoltzTraP2 26.3.1", "known_error": "In our only tests with gaps over 1 eV in r²SCAN, on three oxides and TiCoSb, whose gaps reach 2.2 eV, it fell short of all 14 measured coefficients, typically by a third. Our checks add no k-points between the lines that a note describes, so a value can occasionally be off by several times what they show, above all where many bands cross near an edge, as in a supercell."}, "notes": ["Each mass is that of one parabolic band with as many holes and the same conductivity or Seebeck coefficient.", "The values without an axis are for grains of all orientations side by side.", "While one sign of carrier conducts, the coefficient depends on how the relaxation time changes with energy, and not on its length. The second set of values has scattering in proportion to the density of states, which in doped crystals missed measurements by more, nearly always falling short, and sometimes had the wrong sign.", "Doping only moves the Fermi level in the static crystal's bands, which is crude at 10²¹ per cm³. Phonon drag and polarons are left out, and whether the crystal can be so doped or so heated isn't calculated.", "The remaining notes are on the crystal's structure and ground state.", "The gap in r²SCAN is typically 20 to 30% too narrow, by our tests."], "caution": "Some of these results are doubtful; see the notes after them.", "values": {"net_doping_per_cm3": [1e+18, 1e+19, 1e+20, 1e+21], "seebeck_coefficient_microvolt_per_K": {"300 K": [673, 475, 281, 107], "600 K": [757, 559, 361, 169], "900 K": [808, 610, 412, 218]}, "seebeck_coefficient_with_scattering_by_density_of_states_microvolt_per_K": {"300 K": [606, 408, 214, 52], "600 K": [704, 506, 308, 120], "900 K": [761, 563, 365, 172]}, "seebeck_coefficient_by_axis_microvolt_per_K": {"a": {"300 K": [678, 480, 286, 121], "600 K": [807, 608, 412, 231], "900 K": [882, 683, 486, 295]}, "c": {"300 K": [672, 474, 279, 104], "600 K": [742, 544, 346, 148], "900 K": [775, 577, 378, 178]}}, "conductivity_over_relaxation_time_1e18_per_ohm_m_s": {"300 K": [0.0078, 0.078, 0.75, 5.5], "600 K": [0.0043, 0.043, 0.42, 3.5], "900 K": [0.0028, 0.028, 0.28, 2.5]}, "conductivity_over_relaxation_time_by_axis_1e18_per_ohm_m_s": {"a": {"300 K": [0.0022, 0.022, 0.22, 1.6], "600 K": [0.0015, 0.015, 0.15, 1.3], "900 K": [0.0013, 0.013, 0.13, 1.3]}, "c": {"300 K": [0.019, 0.19, 1.8, 13], "600 K": [0.0098, 0.098, 0.96, 7.8], "900 K": [0.0058, 0.058, 0.57, 4.9]}}, "fermi_level_below_the_valence_band_top_eV": {"300 K": [-0.14, -0.08, -0.02, 0.06], "600 K": [-0.36, -0.24, -0.12, 0.01], "900 K": [-0.59, -0.41, -0.23, -0.05]}, "conductivity_mass_in_electron_masses": {"300 K": [3.6, 3.6, 3.8, 5.1], "600 K": [6.6, 6.6, 6.8, 8.1], "900 K": [10, 10, 10, 11]}, "seebeck_mass_in_electron_masses": {"300 K": [4.0, 4.0, 4.0, 3.9], "600 K": [3.9, 3.9, 3.8, 3.6], "900 K": [3.8, 3.8, 3.8, 3.7]}, "highest_power_factor_over_relaxation_time_1e10_W_per_m_K2_s": {"300 K": 7.9, "600 K": 10, "900 K": 12}, "doping_at_that_power_factor_per_cm3": {"300 K": 4e+20, "600 K": 8e+20, "900 K": 1e+21}, "seebeck_coefficient_at_that_power_factor_microvolt_per_K": {"300 K": 172, "600 K": 191, "900 K": 218}, "gap_of_these_bands_eV": 4.29}, "structure": {"cell": {"a": 7.028, "c": 25.459}, "sites": [["Ca", "9b", 0.158, 0.842, 0], ["Ca", "9b", 0.1745, 0.8255, 0.5463], ["Ca", "9b", 0.1749, 0.8251, 0.7792], ["Si", "3a", 0, 0, 0.2274], ["Si", "3a", 0, 0, 0.4492], ["Si", "3a", 0, 0, 0.6609], ["O", "3a", 0, 0, 0.0656], ["O", "3a", 0, 0, 0.2909], ["O", "3a", 0, 0, 0.3862], ["O", "3a", 0, 0, 0.5955], ["O", "3a", 0, 0, 0.8141], ["O", "3a", 0, 0, 0.9413], ["O", "9b", 0.1256, 0.8744, 0.6833], ["O", "9b", 0.2061, 0.7939, 0.8747], ["O", "9b", 0.2084, 0.7916, 0.1393]], "relaxed_in": "r²SCAN", "starting_structure": "a calculated one from the Materials Project"}, "ground_state": {"method": "r²SCAN", "program": "dft", "energy_above_hull_meV_per_atom": 60, "magnetic_order": "none"}, "notes_on_the_results": {"notes": ["The bands have a gap of 4.29 eV, against a gap of 4.29 eV without spin–orbit coupling.", "Within 0.3 eV of their top, the valence bands have maxima at Γ (one valley), at Γ (one valley, 0.15 eV lower), at Γ (one valley, 0.17 eV lower), at Γ (one valley, 0.25 eV lower) and further off at other points. Valleys with a barrier of under 15 meV between them count as one. Where two bands cross, the interpolation can make the crossing look like a valley.", "The sums count the calculated bands' states within 1.2 eV of the band edges, with BoltzTraP2's limit on the Fermi function's argument (fd._FD_XMAX) set to 60. For the second set, our script finds the mean squared velocity at each energy in bins of 0.005 meV, on up to eight randomly shifted k-meshes.", "BoltzTraP2 interpolated the bands from 264 k-points that symmetry leaves distinct, and misses further points near the edges by about 1 meV. The crystal's lattice planes lie up to 8.5 Å apart, so each k-point near a band edge was put on a line of 16 across the zone, at right angles to those planes. As a check, the sums were repeated with lines of half as many, and with a Fourier series that is smoother from one line to the next, each time with other random shifts. That changes the given tables of Seebeck coefficients and conductivities by 1% or less, with a coefficient's size taken as at least 86 μV/K and at most 500.", "The highest power factor is sought among the dopings of 10¹⁷ to 10²¹ per cm³ that give the coefficient the carriers' own sign, and leave the Fermi level within 0.5 eV of the gap. At 900 K it is still rising at one of those limits.", "The remaining notes are on the crystal's structure and ground state.", "Another structure of this formula, one from the Materials Project in space group P-1, lies 44 meV per atom below the crystal."]}, "run_times": {"this_property": ["r²SCAN+SOC single point with band energies, 5 runs (27 atoms, 36 k-points): from 20 s (bands at 3 k-points) to 7.6 min (bands at 114 k-points) on 16 vCPUs, summing to 15 min.", "BoltzTraP2, band interpolation and Boltzmann transport, 3 runs (27 atoms, 38 bands): from 29 s (136 irreducible k-points) to 31 s (264 irreducible k-points) on 4 vCPUs (Intel Xeon), summing to 90 s.", "BoltzTraP2, band interpolation and search for valleys (27 atoms, 38 bands, 41 irreducible k-points): 2 s on 4 vCPUs (AMD EPYC).", "Together these used 4.1 vCPU-hours."]}}